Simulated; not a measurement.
{"formula": "CsRbInBr3", "space_group": "Cmmm", "property": "refractive index and optical absorption", "method": {"name": "r²SCAN+rVV10 by independent particles, moved to HSE06's gap, without excitons, local fields, phonons or spin–orbit coupling", "program": "dft", "known_error": "In our tests on 54 crystals with direct gaps over 1.2 eV, it missed the refractive index measured below the gap by 3% on average, while Abbe numbers were about a quarter too high, and absorption near the edge was often only half the measured."}, "notes": ["The onsets share the error of HSE06's gap. In our tests on 31 oxides and halides of Zn, Cd, Ga, In, Ge, Sn or Sb, HSE06's gap was nearly always narrower than the measured one, by 0.55 eV on average.", "Coordinates of k are in the reciprocal axes of the conventional cell."], "caution": "The crystal's structure or ground state is in some doubt; see the notes after the results.", "values": {"refractive_index_at_long_wavelengths": 2.02, "electronic_permittivity": 4.09, "refractive_index_at_589_nm": 1.99, "refractive_index_at_589_nm_by_polarisation": {"along a": 2.17, "along b": 2.01, "along c": 1.91}, "birefringence_at_long_wavelengths": 0.184, "birefringence_at_589_nm": 0.254, "abbe_number": null, "onset_of_direct_absorption_at_1_per_μm_eV": 1.42, "onset_above_band_gap_eV": 0.39, "onset_of_direct_absorption_at_10_per_μm_eV": 3.63, "direct_absorption_at_589_nm_per_μm": 5.6, "efficiency_of_an_ideal_solar_cell_0.5_μm_thick_by_direct_absorption_percent": 21.3}, "structure": {"cell": {"a": 5.967, "b": 17.653, "c": 8.615}, "sites": [["Cs", "4i", 0, 0.3393, 0], ["Rb", "4j", 0, 0.3361, 0.5], ["In", "4k", 0, 0, 0.3179], ["Br", "4l", 0, 0.5, 0.2562], ["Br", "8n", 0, 0.1725, 0.2588]], "relaxed_in": "r²SCAN+rVV10", "starting_structure": "a calculated one from the Alexandria database"}, "ground_state": {"method": "r²SCAN+rVV10", "program": "dft", "energy_above_hull_meV_per_atom": 61, "magnetic_order": "none"}, "notes_on_the_results": {"notes": ["Every transition is moved up by 0.42 eV, which makes the least direct gap 1.42 eV, as in HSE06. The band gap in HSE06 is 1.03 eV, and without phonons nothing is absorbed between the two.", "The transition across r²SCAN+rVV10's least direct gap, at a point near k = (0.44, 0.67, 0), is weak: its Kane energy 2|p|²/m is 0.35 eV, as a mean over polarisations (0.00 along a, 0.00 along b and 1.0 along c). The first transition at that point whose mean Kane energy is 1 eV or more lies 2.43 eV higher.", "Some polarisation reaches 1 per μm at 1.42 eV, and at 3.66 eV all of them do, a spread of 2.24 eV. By axis, it is first reached at 3.10 eV along a, 3.66 eV along b and 1.42 eV along c.", "Up to 8 eV, the mean ε₂, smoothed by 0.1 eV, has 6 peaks, of which the lowest in energy and the most prominent are 1.3 at 1.5 eV, 2.5 at 3.7 eV, 3.5 at 5.1 eV and 2.9 at 5.7 eV.", "Light of 589 nm lies above the direct gap, so the index there is the real part of a complex one, which we haven't tested and which can change fast with the wavelength. The mean index doesn't rise from 656 nm to 486, where it is 2.02 and 1.99, so it has no Abbe number.", "Sunlight (AM1.5G) offers 46.7 mA/cm² above the band gap of 1.03 eV, of which a film 500 nm thick on a mirror, with no reflection at its front, absorbs 31.8 by direct transitions. With only the radiative loss of a perfect absorber with that gap, a film's efficiency would be 21.3%. With so indirect a gap a real film also absorbs with a phonon's help, as silicon does, and could be far more efficient.", "The remaining notes are on the crystal's structure and ground state.", "The crystal's relaxation moved far from the starting structure.", "The crystal's relaxation began in space group C2/m with 12 atoms in the primitive cell, and ended within 0.03 Å of the higher symmetry of space group Cmmm.", "At its size, the gap in r²SCAN+rVV10 is typically 20 to 40% too narrow, by our tests, and can be under half the real one."]}, "run_times": {"this_property": ["HSE06 single point with band energies (12 atoms, 48 k-points, bands at 5 k-points): 27 s on 32 vCPUs (Intel Xeon).", "r²SCAN+rVV10 single point with independent-particle optics (12 atoms, 72 k-points, 129 bands, k·p interpolation between the k-points): 45 s on 16 vCPUs (Intel Xeon).", "r²SCAN+rVV10 single point with independent-particle optics (12 atoms, 72 k-points, 1 k-point for the optics, 21 empty bands): 17 s on 16 vCPUs (Intel Xeon).", "Together these used 31 vCPU-minutes."]}}